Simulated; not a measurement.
{"formula": "K2SO4", "space_group": "Pnma", "property": "the electronic and static permittivities, Born charges and optical vibrations at Γ", "method": {"name": "the dielectric response, starting from the crystal as relaxed in PBEsol", "program": "our DFT code", "run_in": "PBEsol", "as_run": ["Our DFT code calculated the response to a field and the vibrations at Γ by perturbation theory in PBEsol, for the relaxed crystal."], "by_quantity": ["birefringence: PBEsol, of the electrons alone, at long wavelengths; in size", "refractive index: PBEsol, of the electrons alone, at long wavelengths"], "in_general": "Perturbation theory gives the electronic permittivity and, except in most magnets, the Born charges. Where it can't take the ground state's functional, another stands in. Harmonic vibrations give the ions' part. Against measurements, r²SCAN's electronic permittivity was typically 5% off (HSE06's 2%), at worst 31% high or 66% low, and the top frequency 3%. Across 120 crystals, r²SCAN's static permittivity was typically 4% off below 20, and 21% above. Our DFT code gives the electrons' response and force constants. A repeat uses VASP. Our own scripts take slopes where runs give only forces or Berry phases, impose symmetry and sum rules, find the modes, and apply Gonze and Lee's formulas."}, "notes": ["Our DFT code calculated the response to a field and the vibrations at Γ by perturbation theory in PBEsol, for the relaxed crystal."], "structure": {"cell": {"a": 7.451, "b": 5.747, "c": 10.052}, "sites": [["K", "4c", 0.009, 0.25, 0.2012], ["K", "4c", 0.3291, 0.25, 0.9129], ["S", "4c", 0.2687, 0.25, 0.5803], ["O", "4c", 0.1993, 0.25, 0.4404], ["O", "4c", 0.4679, 0.25, 0.5811], ["O", "8d", 0.2002, 0.0378, 0.6496]], "relaxed_in": "PBEsol", "starting_structure": "a measured one from the Crystallography Open Database"}, "values": {"electronic_permittivity": 2.39, "static_permittivity": 7.4, "refractive_index": 1.545, "birefringence": 0.007, "lowest_optical_vibration_at_Γ_in_cm⁻¹": 28, "highest_vibration_at_Γ_without_the_longitudinal_shift_in_cm⁻¹": 1141, "highest_vibration_at_Γ_with_the_longitudinal_shift_in_cm⁻¹": 1166}, "notes_on_the_results": {"notes": ["Electronic permittivity ε∞, with the ions held: 2.40 along a, 2.38 along b and 2.38 along c, with a mean of 2.39. Well below the gap and above the vibrations, the mean gives a refractive index of 1.545, and the birefringence is 0.007.", "Born charges in e, as means over directions: K1 +1.26, K2 +1.21, S +3.18, O1 −1.43 (principal values −2.19, −1.05 and −1.04), O2 −1.38 (principal values −2.22, −0.97 and −0.95), O3 −1.42 (principal values −2.22, −1.04 and −1.01).", "Static permittivity, with the ions free and the cell held: 6.14 along a, 8.51 along b and 7.47 along c, with a mean of 7.37. Of the 4.99 that the ions add to the mean, 0.72 comes from the vibration at 69 cm⁻¹ (kinetic energy 86% O and 12% K), 0.61 from that at 123 cm⁻¹ (73% K and 21% O) and 0.59 from that at 139 cm⁻¹ (58% K and 37% O). The polar vibrations' mean frequency, weighted by what each adds and taken over inverse squares, is 113 cm⁻¹.", "Optical vibrations at Γ, without the longitudinal shift, run from 28 to 1141 cm⁻¹, and number 81. The lowest one's kinetic energy is 66% O, 24% K and 10% S, and the highest one's 54% O and 46% S. With the field that a long polar wave brings, the highest frequency in any direction is 1166 cm⁻¹."]}, "run_times": {"this_calculation": ["Our DFT code, PBEsol DFPT Γ-point phonons, permittivity and Born charges with their ground state (28 atoms, 24 k-points): 3.2 min on 16 vCPUs (AMD EPYC)."]}}